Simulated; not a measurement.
{"material": "amorphous La₂O₃", "defect": "Au in place of La", "method": "These results are calculated by density functional theory, in the hybrid HSE06 unless a key names another functional. The film is modelled by 6 periodic cells, with no surface, which were chosen from 9 for a low energy and a wide gap. First the learned potential PET-MAD-S 1.6 quenched them from the melt at about 400 K/ps, with springs to keep hot anions from pairing. r²SCAN then aged each by keeping whichever of over 100 local disturbances lowered it, and r²SCAN+rVV10 relaxed it to zero stress. Plain r²SCAN then relaxed its atoms once more. Each site is a random La atom of a cell. The film only relaxes about the defect, and isn't melted or annealed with it, so an impurity that was there during growth may be bonded otherwise. Our plane-wave PAW DFT code relaxed each charge at fixed volume and spin, first in r²SCAN (500 eV) from distorted starts and from the neighbouring charges' structures, and then in HSE06 (450 eV) from the best of those, at Γ. Spin–orbit coupling and zero-point motion are left out. Charged cells have Kumagai and Oba's correction, and vertical levels that of Gake et al., both in our own code, with the film's dielectric constants from perturbation theory in r²SCAN, at Γ in one to three of its cells.", "known_error": "In our tests, mostly on vacancies, H and main-group guests in oxides and nitrides, a site's thermodynamic level in HSE06 moved by 0.05 eV in VASP at the same structures (root mean square), by 0.2 in a cell four times as large, and by 0.2 with 60% more starts, which moved a mean of six sites by 0.1. Most hardly moved, and a few by 1 eV or more. Those starts moved HSE06's vertical levels by 0.4 eV, and formation energies in both HSE06 and r²SCAN by 0.2, apart from two sites in Si₃N₄. Where we compared them, HSE06's gaps of such cells lay from about 1.5 eV under measured ones (SiO₂ and AlN) to about 1 over (Nb₂O₅), so whether a level near an edge is in a real film's gap isn't settled.", "check_against_measurements": "In HSE06, eleven vertical levels in amorphous oxides were 0.9 eV from measured absorption, photoemission and detrapping energies (root mean square), which misses our bar of 0.6, though an absorption also has the attraction that these leave out. The error in a change was 1.2 eV, against 2.1 for predicting none. HSE06's thermodynamic levels in two silicate glasses failed against redox potentials in melts: under 80% of pairs were in order, and changes were worse than predicting none. A melt compensates each charge and these cells don't, and the errors follow the defect's charge, by about 1 eV for each unit.", "definitions": "A level is the Fermi level at which two relaxed charges are equal in energy, whatever barrier lies between them. A vertical level keeps the atoms of its first charge, and has no attraction between electron and hole. Each method's edges are its own highest filled and lowest empty levels of the same cell with nothing added. They can be tail states, and they and the film's own traps can lie on the miscoordinated atoms that a fast quench leaves. U is the level at which a charge gains an electron less that at which it loses one. It is given only at sites where every carrier is on or beside the defect, and the spin on the Au changes in both steps with no bond between anions made or broken, so its mean needn't be the difference of the mean levels. A carrier counts as spread if under about half of it lies in a sphere of 15 atoms' volume. So small a cell can't hold a shallow, hydrogen-like state. A state with no unpaired electron is spin-restricted. Each method has its own state of each charge, which is the lowest that it found, except that one with a spread carrier has to be 0.7 eV lower to count, and one with a carrier trapped elsewhere 0.5 eV. Charges that weren't tried can be lower, as the film itself can trap further carriers. A bond is any contact within 0.45 Å of the covalent radii's sum that no third atom bridges at over 80°. Formation energies have the Fermi level at the method's own valence edge, and exchange atoms with fcc Au and double hcp La. They leave out what the glass itself gained, where undoing the defect shows a gain. If the Au held all the change, its formal valence would be the charge plus 3. An atom's spin or share is that in its Voronoi cell.", "charges_tried": ["+1", "0", "−1", "−2"], "site": "1 of 6", "place_angstrom": [10.15, 3.08, 11.61], "bonds_of_the_La_that_was_there_in_r2scan": "O at 2.39, O at 2.40, O at 2.44, O at 2.48, O at 2.48, O at 2.64 Å", "the_host_cells_atoms_by_number_of_bonds_in_r2scan": {"La": {"5": 2, "6": 22, "7": 17, "8": 1}, "O": {"3": 2, "4": 44, "5": 15, "6": 2}}, "structure_before_relaxing_made_from_the_r2scan_host": {"lattice_angstrom": [[12.027, 0.23, 0.23], [0.225, 12.414, -0.317], [0.245, -0.328, 12.133]], "positions_angstrom": {"La1": [8.21, 11.82, 6.51], "La2": [6.06, 0.1, 10.28], "La3": [2.31, 11.12, 9.7], "La4": [4.23, 10.18, 3.52], "La5": [5.82, 3.58, 11.82], "La6": [10.24, 11.91, 10.28], "La7": [8.06, 4.83, 2.61], "La8": [2.68, 5.59, 10.48], "La9": [1.64, 2.22, 10.28], "La10": [10.46, 7.85, 5.32], "La11": [8.44, 8.94, 8.68], "La12": [3.69, 0.41, 1.14], "La13": [8.68, 6.9, 11.78], "La14": [6.08, 7.59, 5.55], "La15": [1.89, 1.33, 4.78], "La16": [4.69, 2.47, 7.89], "La17": [1.86, 6.72, 3.96], "La18": [10.92, 2.04, 8.06], "La19": [7.89, 3.05, 5.91], "La20": [10.48, 9.98, 0.78], "La21": [12.02, 8.44, 9.94], "La22": [5.65, 0.74, 4.33], "La23": [10.21, 0.74, 4.25], "La24": [6.44, 10.21, 0.36], "La25": [6.69, 5.4, 8.74], "La26": [4.8, 11.11, 6.89], "La27": [12.77, 10.44, 3.64], "La28": [5.02, 7.0, 1.94], "La29": [11.16, 4.2, 4.68], "La30": [8.05, 9.98, 3.64], "La31": [2.45, 8.18, 7.1], "La32": [12.13, 0.87, 1.32], "La33": [2.09, 3.74, 1.67], "La34": [11.43, 6.48, 1.63], "La35": [10.75, 5.68, 8.29], "La36": [7.64, 1.15, 1.41], "La37": [1.79, 4.49, 6.97], "La38": [4.96, 8.41, 9.93], "La39": [-0.36, 10.62, 6.63], "La40": [4.68, 4.27, 4.52], "La41": [2.13, 8.89, 0.52], "O42": [6.67, 15.31, 3.55], "O43": [10.18, 0.83, 12.66], "O44": [6.18, 3.08, 9.66], "O45": [8.02, 11.68, 11.45], "O46": [12.71, 5.19, 3.24], "O47": [3.74, 9.72, 8.36], "O48": [10.08, 10.51, 5.04], "O49": [8.19, 8.41, 5.53], "O50": [3.61, -0.27, 5.23], "O51": [4.93, 5.98, 10.16], "O52": [11.24, 11.61, 2.31], "O53": [4.13, 9.05, 5.65], "O54": [0.99, 9.72, 8.24], "O55": [7.79, 3.27, 0.75], "O56": [0.81, 8.76, 5.38], "O57": [8.37, 9.17, 1.33], "O58": [9.26, 3.05, 3.93], "O59": [9.66, 4.15, 6.99], "O60": [2.84, 3.67, 8.86], "O61": [6.36, 1.2, 6.61], "O62": [0.34, 0.31, 9.21], "O63": [3.15, 6.08, 5.79], "O64": [12.26, -0.14, 5.5], "O65": [0.18, 1.83, 3.12], "O66": [6.65, 5.93, 0.74], "O67": [6.82, 10.91, 8.23], "O68": [5.76, 1.3, 12.34], "O69": [12.46, 2.97, 6.36], "O70": [11.65, 3.73, 9.54], "O71": [9.92, 6.11, 3.69], "O72": [10.47, 8.05, 7.76], "O73": [12.19, 3.25, 0.33], "O74": [6.25, 5.93, 3.83], "O75": [5.4, -0.7, 2.39], "O76": [9.75, 11.13, 8.1], "O77": [3.37, 2.08, 2.91], "O78": [2.57, 8.07, 10.4], "O79": [2.37, 11.26, 1.96], "O80": [3.37, 2.91, 5.96], "O81": [1.17, 6.3, 8.57], "O82": [11.95, 6.03, 6.03], "O83": [6.0, 8.74, 3.21], "O84": [3.52, 5.35, 2.78], "O85": [7.18, 8.46, 10.69], "O86": [1.92, 6.2, 12.65], "O87": [3.96, 0.41, 8.9], "O88": [8.23, 12.45, 3.33], "O89": [9.57, 5.42, 0.74], "O90": [2.79, 8.46, 2.81], "O91": [9.47, 1.61, 9.86], "O92": [2.41, 12.83, 11.41], "O93": [6.44, 10.93, 5.06], "O94": [6.06, 4.38, 6.74], "O95": [6.32, 7.57, 7.95], "O96": [8.83, 6.16, 9.56], "O97": [11.71, 8.67, 2.54], "O98": [3.4, 3.55, 11.76], "O99": [4.47, 8.76, 0.38], "O100": [9.95, 9.49, 10.46], "O101": [0.57, 10.22, 11.31], "O102": [11.13, 7.52, 11.95], "O103": [4.73, -1.43, 11.38], "O104": [9.4, 1.2, 6.42], "Au105": [10.15, 3.08, 11.61]}}, "gap_in_hse06_ev": 4.92, "gap_in_r2scan_ev": 3.86, "levels": [{"charges": "+1/0", "above_valence_edge_in_hse06_ev": 0.73, "below_conduction_edge_in_hse06_ev": 4.19, "above_valence_edge_in_r2scan_ev": 0.15, "notes_on_hse06": ["Here the spin changes on the atoms beside the Au, and hardly on the Au itself."]}, {"charges": "0/−1", "above_valence_edge_in_hse06_ev": 2.14, "below_conduction_edge_in_hse06_ev": 2.78, "above_valence_edge_in_r2scan_ev": 1.48}, {"charges": "−1/−2", "above_valence_edge_in_hse06_ev": 1.04, "below_conduction_edge_in_hse06_ev": 3.88, "above_valence_edge_in_r2scan_ev": 0.39}, {"charges": "0/−2", "above_valence_edge_in_hse06_ev": 1.59, "below_conduction_edge_in_hse06_ev": 3.33, "above_valence_edge_in_r2scan_ev": 0.93}], "vertical_levels": [{"from_charge": "+1", "to_charge": "0", "above_valence_edge_in_hse06_ev": 2.28, "below_conduction_edge_in_hse06_ev": 2.64}, {"from_charge": "0", "to_charge": "−1", "above_valence_edge_in_hse06_ev": 4.27, "below_conduction_edge_in_hse06_ev": 0.66}, {"from_charge": "−1", "to_charge": "0", "above_valence_edge_in_hse06_ev": 0.02, "below_conduction_edge_in_hse06_ev": 4.91}, {"from_charge": "−1", "to_charge": "−2", "above_valence_edge_in_hse06_ev": 2.88, "below_conduction_edge_in_hse06_ev": 2.04}], "u_by_charge_in_hse06_ev": {"−1": -1.1}, "gained_by_the_glass_itself_in_hse06_ev": 0.26, "gained_by_the_glass_itself_in_r2scan_ev": 0.03, "states_in_hse06": [{"charge": "+1", "unpaired_electrons": 1, "carriers": "on or beside the defect", "lowest_of_the_charges_tried_at_fermi_levels": "below 0.73 eV", "formation_energy_in_r2scan_ev": 7.89, "correction_included_in_hse06_ev": 0.03, "bonds_of_the_added_Au": "O at 1.97, O at 1.98, O at 2.00, O at 2.04 Å", "atoms_with_most_spin": [{"atom": "O91", "spin": 0.59, "from_the_added_atom_angstrom": 2.0, "bonds": "Au at 1.97, La at 2.52, La at 2.69 Å"}, {"atom": "O43", "spin": 0.35, "from_the_added_atom_angstrom": 3.4, "bonds": "La at 2.42, La at 2.43, La at 2.44, La at 2.57 Å"}], "other_minima": [{"uncorrected_energy_over_this_in_hse06_ev": -0.3, "unpaired_electrons": 1, "carriers": "some trapped elsewhere in the film"}, {"uncorrected_energy_over_this_in_hse06_ev": 0.31, "unpaired_electrons": 1}], "unpaired_electrons_tried_in_either_method": [1, 3], "starts": {"HSE06": 4, "r²SCAN": 19}, "largest_force_ev_per_angstrom": 0.018, "relaxed_positions_of_atoms_that_moved_over_0.15_angstrom": {"La1": [8.36, 12.2, 6.64], "La2": [6.17, -0.18, 10.51], "La3": [2.73, 11.24, 9.54], "La4": [3.99, 10.07, 3.68], "La5": [5.84, 3.68, 11.64], "La6": [11.26, 12.08, 10.0], "La7": [7.81, 4.68, 2.61], "La8": [2.87, 5.75, 10.42], "La9": [1.3, 2.55, 10.35], "La10": [10.15, 7.25, 5.2], "La12": [3.77, 0.64, 1.24], "La13": [8.5, 6.89, 11.9], "La14": [6.02, 7.28, 5.61], "La15": [1.87, 1.11, 4.8], "La17": [1.61, 6.62, 4.12], "La18": [10.83, 2.23, 7.78], "La19": [7.9, 3.37, 5.72], "La20": [9.71, 10.43, 0.32], "La21": [12.34, 8.53, 10.24], "La23": [10.11, 0.49, 4.11], "La24": [6.19, 10.09, 0.74], "La25": [7.01, 5.27, 8.62], "La26": [5.12, 11.04, 6.86], "La27": [12.59, 10.08, 3.5], "La28": [4.76, 6.85, 1.98], "La29": [11.12, 3.83, 4.32], "La31": [2.55, 8.2, 7.23], "La32": [12.27, 0.47, 1.39], "La34": [11.57, 6.73, 1.34], "La35": [10.78, 5.83, 8.34], "La36": [7.93, 1.31, 1.34], "La37": [1.69, 4.34, 7.04], "La38": [5.24, 8.29, 9.85], "La39": [-0.41, 10.25, 6.51], "La40": [4.5, 4.11, 4.5], "La41": [2.45, 9.3, 0.3], "O42": [6.64, 15.34, 3.4], "O43": [10.29, 0.18, 12.58], "O44": [6.28, 3.12, 9.5], "O45": [7.87, 11.45, 11.9], "O46": [12.45, 5.19, 3.06], "O47": [4.02, 9.77, 8.33], "O48": [9.73, 10.87, 5.22], "O49": [8.04, 8.15, 5.2], "O50": [3.74, -0.33, 5.34], "O51": [5.19, 5.92, 10.06], "O52": [11.07, 11.17, 2.18], "O53": [4.34, 8.96, 5.72], "O54": [1.06, 9.9, 8.29], "O55": [8.14, 3.41, 0.31], "O56": [1.1, 8.75, 5.44], "O57": [8.22, 9.11, 1.42], "O58": [9.29, 2.63, 3.23], "O59": [9.24, 4.15, 7.58], "O60": [2.89, 3.69, 9.01], "O61": [6.45, 1.45, 6.5], "O62": [0.9, 0.55, 9.31], "O63": [2.97, 6.07, 5.94], "O64": [12.25, -0.51, 5.31], "O65": [0.26, 1.68, 3.03], "O66": [6.52, 5.82, 0.82], "O67": [7.2, 10.98, 8.32], "O69": [12.34, 2.77, 6.14], "O70": [11.99, 3.87, 8.9], "O71": [9.15, 5.24, 4.49], "O72": [10.39, 8.15, 7.44], "O73": [12.03, 4.49, 0.16], "O74": [5.97, 5.83, 3.73], "O75": [4.98, -0.78, 2.59], "O76": [10.38, 12.33, 7.91], "O77": [3.36, 2.15, 3.07], "O78": [2.88, 8.2, 10.09], "O79": [2.17, 11.27, 1.87], "O80": [3.27, 2.82, 6.08], "O81": [1.1, 6.46, 8.65], "O82": [11.82, 5.71, 5.99], "O83": [5.74, 8.82, 2.99], "O84": [3.22, 5.3, 2.96], "O85": [7.37, 8.69, 10.82], "O86": [1.48, 7.02, 11.99], "O87": [4.36, 0.28, 8.94], "O88": [8.16, 12.32, 2.96], "O89": [9.54, 5.56, 1.11], "O90": [2.54, 8.4, 2.63], "O91": [10.85, 1.99, 11.26], "O92": [2.35, 13.66, 11.96], "O93": [6.72, 11.13, 5.16], "O94": [6.08, 4.64, 6.58], "O95": [6.59, 7.54, 7.95], "O96": [8.92, 6.49, 9.6], "O97": [11.44, 8.0, 3.38], "O98": [3.58, 4.2, 12.11], "O99": [4.56, 8.49, 0.2], "O100": [10.34, 9.95, 10.04], "O101": [1.0, 10.49, 11.2], "O102": [10.69, 7.86, 11.95], "O103": [4.47, -1.39, 11.57], "O104": [9.4, 1.62, 6.03], "Au105": [10.32, 3.59, 12.28]}}, {"charge": "0", "unpaired_electrons": 0, "carriers": "on or beside the defect", "lowest_of_the_charges_tried_at_fermi_levels": "above 0.73 eV and below 1.59 eV", "formation_energy_in_r2scan_ev": 8.04, "bonds_of_the_added_Au": "O at 2.00, O at 2.01, O at 2.02, O at 2.05 Å", "unpaired_electrons_tried_in_either_method": [0, 2], "starts": {"HSE06": 1, "r²SCAN": 20}, "largest_force_ev_per_angstrom": 0.028, "relaxed_positions_of_atoms_that_moved_over_0.15_angstrom": {"La1": [8.35, 12.24, 6.66], "La2": [6.16, -0.16, 10.53], "La3": [2.71, 11.23, 9.57], "La4": [4.0, 10.09, 3.69], "La5": [5.89, 3.69, 11.63], "La6": [11.17, 12.25, 10.09], "La7": [7.84, 4.68, 2.59], "La8": [2.87, 5.75, 10.44], "La9": [1.19, 2.55, 10.32], "La10": [10.16, 7.27, 5.21], "La11": [8.56, 8.92, 8.78], "La12": [3.76, 0.65, 1.24], "La13": [8.51, 6.9, 11.92], "La14": [6.02, 7.3, 5.6], "La15": [1.85, 1.11, 4.84], "La17": [1.61, 6.61, 4.12], "La18": [10.75, 2.33, 7.88], "La19": [7.9, 3.4, 5.71], "La20": [9.74, 10.45, 0.37], "La21": [12.35, 8.59, 10.28], "La23": [10.13, 0.49, 4.14], "La24": [6.21, 10.11, 0.76], "La25": [7.03, 5.32, 8.61], "La26": [5.12, 11.04, 6.88], "La27": [12.62, 10.07, 3.57], "La28": [4.78, 6.85, 1.97], "La29": [11.13, 3.83, 4.34], "La31": [2.55, 8.19, 7.24], "La32": [12.27, 0.42, 1.44], "La34": [11.56, 6.7, 1.33], "La35": [10.8, 5.92, 8.35], "La36": [8.03, 1.33, 1.32], "La37": [1.7, 4.34, 7.03], "La38": [5.24, 8.31, 9.87], "La39": [-0.41, 10.31, 6.6], "La40": [4.5, 4.13, 4.51], "La41": [2.46, 9.29, 0.34], "O43": [10.3, 0.09, 12.72], "O44": [6.29, 3.15, 9.47], "O45": [7.88, 11.47, 11.9], "O46": [12.47, 5.15, 3.05], "O47": [4.03, 9.77, 8.35], "O48": [9.73, 10.9, 5.28], "O49": [8.05, 8.16, 5.18], "O50": [3.74, -0.31, 5.36], "O51": [5.18, 5.95, 10.04], "O52": [11.08, 11.1, 2.28], "O53": [4.35, 8.98, 5.72], "O54": [1.11, 9.86, 8.3], "O55": [8.13, 3.4, 0.18], "O56": [1.06, 8.74, 5.48], "O57": [8.22, 9.11, 1.45], "O58": [9.28, 2.66, 3.22], "O59": [9.21, 4.23, 7.59], "O60": [2.88, 3.7, 9.02], "O61": [6.45, 1.5, 6.5], "O62": [0.92, 0.49, 9.35], "O63": [2.99, 6.08, 5.93], "O64": [12.27, -0.52, 5.38], "O65": [0.2, 1.61, 3.11], "O66": [6.54, 5.82, 0.82], "O67": [7.2, 11.0, 8.34], "O69": [12.33, 2.78, 6.18], "O70": [12.03, 3.99, 8.81], "O71": [9.17, 5.25, 4.47], "O72": [10.39, 8.2, 7.46], "O73": [12.01, 4.57, 0.04], "O74": [5.99, 5.84, 3.72], "O75": [4.98, -0.76, 2.59], "O76": [10.34, 12.38, 7.96], "O77": [3.34, 2.17, 3.07], "O78": [2.89, 8.21, 10.15], "O79": [2.18, 11.25, 1.93], "O80": [3.28, 2.82, 6.08], "O81": [1.11, 6.53, 8.65], "O82": [11.84, 5.74, 5.98], "O83": [5.75, 8.83, 3.01], "O84": [3.23, 5.3, 2.97], "O85": [7.37, 8.71, 10.83], "O86": [1.5, 7.01, 12.03], "O87": [4.36, 0.29, 8.95], "O88": [8.17, 12.34, 2.98], "O89": [9.53, 5.54, 1.1], "O90": [2.57, 8.39, 2.67], "O91": [10.8, 2.21, 10.77], "O92": [2.3, 13.7, 12.0], "O93": [6.72, 11.15, 5.18], "O94": [6.1, 4.72, 6.56], "O95": [6.6, 7.59, 7.96], "O96": [8.92, 6.54, 9.62], "O97": [11.46, 7.97, 3.4], "O98": [3.64, 4.29, 12.16], "O99": [4.58, 8.51, 0.23], "O100": [10.35, 10.02, 10.08], "O101": [1.02, 10.47, 11.26], "O102": [10.7, 7.85, 11.95], "O103": [4.47, -1.37, 11.6], "O104": [9.4, 1.67, 6.05], "Au105": [10.29, 3.64, 12.07]}}, {"charge": "−1", "unpaired_electrons": 1, "carriers": "on or beside the defect", "formation_energy_in_r2scan_ev": 9.52, "correction_included_in_hse06_ev": 0.05, "bonds_of_the_added_Au": "O at 2.00, O at 2.04, O at 2.16 Å", "atoms_with_most_spin": [{"atom": "Au105", "spin": 0.46}, {"atom": "O55", "spin": 0.33, "from_the_added_atom_angstrom": 2.2, "bonds": "Au at 2.16, La at 2.32, La at 2.44, La at 2.52 Å"}], "other_minima": [{"uncorrected_energy_over_this_in_hse06_ev": -0.21, "unpaired_electrons": 1, "carriers": "some trapped elsewhere in the film"}], "unpaired_electrons_tried_in_either_method": [1], "starts": {"HSE06": 2, "r²SCAN": 22}, "largest_force_ev_per_angstrom": 0.033, "relaxed_positions_of_atoms_that_moved_over_0.15_angstrom": {"La1": [8.32, 12.24, 6.65], "La2": [6.12, -0.22, 10.57], "La3": [2.69, 11.24, 9.55], "La4": [4.0, 10.05, 3.7], "La5": [5.93, 3.72, 11.59], "La6": [11.17, 12.21, 10.03], "La7": [7.84, 4.71, 2.53], "La8": [2.81, 5.72, 10.62], "La9": [1.07, 2.6, 10.34], "La10": [10.15, 7.26, 5.14], "La12": [3.71, 0.65, 1.27], "La13": [8.51, 6.92, 11.87], "La14": [6.01, 7.28, 5.55], "La15": [1.85, 1.09, 4.87], "La16": [4.67, 2.38, 8.02], "La17": [1.58, 6.6, 4.15], "La18": [10.69, 2.35, 7.89], "La19": [7.9, 3.39, 5.64], "La20": [9.73, 10.44, 0.35], "La21": [12.35, 8.58, 10.31], "La23": [10.16, 0.45, 4.19], "La24": [6.18, 10.07, 0.77], "La25": [7.03, 5.31, 8.55], "La26": [5.1, 11.0, 6.89], "La27": [12.6, 10.02, 3.53], "La28": [4.73, 6.76, 1.91], "La29": [11.16, 3.8, 4.32], "La31": [2.53, 8.16, 7.28], "La32": [12.25, 0.43, 1.44], "La34": [11.59, 6.61, 1.24], "La35": [10.79, 5.96, 8.29], "La36": [8.05, 1.27, 1.42], "La37": [1.7, 4.34, 7.07], "La38": [5.21, 8.22, 9.85], "La39": [-0.44, 10.25, 6.57], "La40": [4.53, 4.1, 4.55], "La41": [2.5, 9.37, 0.33], "O42": [6.66, 15.34, 3.39], "O43": [10.31, 0.12, 12.67], "O44": [6.33, 3.14, 9.41], "O45": [7.85, 11.47, 11.96], "O46": [12.47, 5.11, 2.99], "O47": [4.01, 9.74, 8.36], "O48": [9.7, 10.87, 5.27], "O49": [8.04, 8.13, 5.13], "O50": [3.71, -0.34, 5.39], "O51": [5.21, 5.88, 10.01], "O52": [11.06, 11.12, 2.27], "O53": [4.33, 8.95, 5.73], "O54": [1.08, 9.87, 8.3], "O55": [7.83, 3.35, 0.41], "O56": [1.05, 8.7, 5.46], "O57": [8.22, 9.13, 1.44], "O58": [9.32, 2.61, 3.22], "O59": [9.2, 4.25, 7.52], "O60": [2.85, 3.66, 9.15], "O61": [6.41, 1.51, 6.49], "O62": [0.92, 0.49, 9.37], "O63": [2.95, 6.08, 6.0], "O64": [12.24, -0.56, 5.35], "O65": [0.19, 1.55, 3.15], "O67": [7.2, 11.01, 8.32], "O68": [5.65, 1.41, 12.23], "O69": [12.34, 2.78, 6.19], "O70": [11.99, 4.03, 8.81], "O71": [9.21, 5.24, 4.41], "O72": [10.36, 8.22, 7.39], "O73": [12.92, 4.93, -0.01], "O74": [5.99, 5.81, 3.68], "O75": [4.97, -0.77, 2.59], "O76": [10.34, 12.34, 7.9], "O77": [3.42, 2.09, 3.16], "O78": [2.88, 8.13, 10.11], "O79": [2.16, 11.26, 1.93], "O80": [3.28, 2.81, 6.14], "O81": [1.03, 6.54, 8.64], "O82": [11.85, 5.74, 5.94], "O83": [5.76, 8.83, 3.02], "O84": [3.22, 5.3, 3.1], "O85": [7.33, 8.75, 10.8], "O86": [1.4, 7.25, 12.07], "O87": [4.36, 0.25, 8.96], "O88": [8.15, 12.34, 3.03], "O89": [9.53, 5.5, 0.9], "O90": [2.56, 8.39, 2.67], "O91": [10.58, 2.19, 10.45], "O92": [2.25, 13.77, 12.04], "O93": [6.69, 11.14, 5.18], "O94": [6.11, 4.75, 6.48], "O95": [6.59, 7.59, 7.91], "O96": [8.9, 6.57, 9.55], "O97": [11.47, 7.93, 3.33], "O98": [3.97, 4.63, 12.46], "O99": [4.58, 8.46, 0.2], "O100": [10.32, 10.01, 10.06], "O101": [1.03, 10.51, 11.25], "O102": [10.68, 7.84, 11.93], "O103": [4.39, -1.41, 11.64], "O104": [9.37, 1.66, 6.05], "Au105": [9.99, 3.6, 11.74]}}, {"charge": "−2", "unpaired_electrons": 0, "carriers": "on or beside the defect", "lowest_of_the_charges_tried_at_fermi_levels": "above 1.59 eV", "formation_energy_in_r2scan_ev": 9.91, "correction_included_in_hse06_ev": 0.14, "bonds_of_the_added_Au": "O at 1.99, O at 2.01, La at 3.60 Å", "other_minima": [{"uncorrected_energy_over_this_in_hse06_ev": 0.22, "unpaired_electrons": 0}], "unpaired_electrons_tried_in_either_method": [0, 2], "starts": {"HSE06": 2, "r²SCAN": 17}, "largest_force_ev_per_angstrom": 0.014, "relaxed_positions_of_atoms_that_moved_over_0.15_angstrom": {"La1": [8.16, 12.63, 7.23], "La2": [5.92, -0.05, 10.77], "La3": [2.54, 11.39, 9.57], "La4": [3.87, 9.98, 3.81], "La5": [5.85, 3.77, 11.62], "La6": [10.95, 12.02, 9.77], "La7": [7.86, 4.8, 2.42], "La8": [2.86, 5.79, 10.61], "La9": [1.28, 2.58, 10.3], "La10": [10.19, 7.1, 5.03], "La11": [8.58, 9.08, 8.73], "La12": [3.51, 0.58, 1.46], "La13": [8.56, 6.95, 11.93], "La14": [5.89, 7.16, 5.61], "La15": [2.09, 1.09, 4.89], "La17": [1.68, 6.52, 4.15], "La18": [10.92, 2.34, 7.76], "La19": [7.98, 3.48, 5.74], "La20": [9.7, 10.41, 0.41], "La21": [12.39, 8.58, 10.38], "La22": [5.93, 0.59, 4.33], "La23": [10.01, -0.03, 4.46], "La24": [6.2, 10.14, 0.86], "La25": [7.04, 5.43, 8.63], "La26": [5.18, 11.0, 6.99], "La27": [12.48, 9.88, 3.44], "La28": [4.72, 6.77, 1.94], "La29": [11.39, 3.55, 4.13], "La30": [7.93, 9.69, 3.89], "La31": [2.62, 8.21, 7.37], "La32": [12.1, 0.53, 1.54], "La33": [2.22, 3.73, 1.56], "La34": [11.63, 6.51, 1.21], "La35": [10.79, 5.96, 8.33], "La36": [8.32, 1.24, 1.54], "La38": [5.28, 8.37, 9.91], "La39": [-0.42, 9.88, 6.44], "La40": [4.71, 3.91, 4.5], "La41": [2.54, 9.42, 0.35], "O42": [7.18, 15.16, 3.32], "O43": [10.37, 0.04, 12.34], "O44": [6.3, 3.24, 9.41], "O45": [7.69, 11.65, 12.1], "O46": [12.59, 5.02, 2.91], "O47": [3.93, 9.92, 8.49], "O48": [10.23, 9.85, 4.65], "O49": [8.0, 7.74, 5.08], "O50": [3.85, -0.41, 5.48], "O51": [5.26, 5.99, 10.03], "O52": [11.1, 11.13, 2.13], "O53": [4.42, 9.01, 5.88], "O54": [1.02, 9.9, 8.32], "O55": [7.7, 3.27, 0.49], "O56": [1.34, 8.67, 5.37], "O57": [8.17, 9.11, 1.55], "O58": [10.29, 1.71, 2.91], "O59": [9.33, 4.31, 7.51], "O60": [2.91, 3.73, 9.13], "O61": [6.33, 1.7, 6.46], "O62": [0.49, 0.68, 9.09], "O63": [3.1, 6.16, 6.09], "O64": [12.17, -0.58, 5.27], "O65": [1.17, 1.88, 2.86], "O67": [7.02, 11.08, 8.6], "O68": [5.07, 1.61, 12.2], "O69": [12.46, 2.75, 6.05], "O70": [12.01, 3.96, 8.88], "O71": [9.38, 4.83, 4.31], "O72": [10.36, 8.08, 7.3], "O73": [12.97, 4.81, -0.04], "O74": [6.02, 5.7, 3.66], "O75": [4.88, -0.88, 2.71], "O76": [9.9, 11.23, 7.71], "O77": [3.98, 1.9, 3.42], "O78": [2.96, 8.07, 10.05], "O79": [2.13, 11.21, 1.99], "O80": [3.27, 2.9, 6.14], "O81": [1.07, 6.53, 8.63], "O82": [11.99, 5.71, 5.9], "O83": [5.69, 8.75, 3.24], "O84": [3.31, 5.1, 3.15], "O85": [7.41, 8.85, 10.86], "O86": [1.46, 7.26, 12.04], "O87": [4.23, 0.38, 8.96], "O88": [8.19, 12.06, 2.94], "O89": [9.47, 5.84, 1.21], "O90": [2.64, 8.28, 2.64], "O91": [9.29, 1.35, 9.23], "O92": [2.15, 13.5, 11.72], "O93": [7.12, 11.26, 5.5], "O94": [6.17, 4.83, 6.52], "O95": [6.58, 7.7, 7.95], "O96": [8.94, 6.59, 9.6], "O97": [11.68, 7.68, 3.32], "O98": [3.97, 4.79, 12.48], "O99": [4.64, 8.51, 0.26], "O100": [10.31, 9.86, 10.18], "O101": [1.12, 10.43, 11.21], "O102": [10.74, 7.9, 12.03], "O103": [4.3, -1.4, 11.77], "O104": [9.38, 1.57, 6.09], "Au105": [8.66, 2.28, 10.86]}}]}